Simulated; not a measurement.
{"formula": "Mn4FeO8", "space_group": "C2/m", "property": "relaxed structure and formation energy", "method": {"name": "r²SCAN+U (U = 1.7 eV on Mn and 2.5 eV on Fe)", "program": "dft", "known_error": "On oxides and halides with a U in our tests, it missed measured formation enthalpies by 0.03 eV per atom and volumes by 1% on average. Its competing phases and elements may have used any of our builds. Put on one zero, their energies agreed within 0.13 meV per atom in nine of ten, but about one magnetic run in fifty ended in another state."}, "notes": ["A learned potential took the relaxation's first steps, and DFT finished it. No distortion of lower symmetry was looked for, except any that an order of spins or orbitals brings, so the crystal may be unstable against one.", "The hull is built from a list of measured and predicted phases of these elements, in the same method. Most of those were relaxed by a learned potential and then loosely by DFT, which in a few left the potential's cell as it was.", "The energies of the metals with a U, and of O₂, F₂ and Cl₂, each have a shift that is fitted to measured formation enthalpies.", "A label such as Mn1 counts that element's sites, in the structure's order.", "The formation energy is relative to Mn's fitted energy, Fe's fitted energy and O₂'s fitted energy.", "Our list of phases has no other structure of this formula, so none was compared.", "The relaxed crystal is itself among the listed phases, one from the Materials Project.", "In our tests on oxides, the gap in r²SCAN with a U missed measured ones by 0.5 eV on average, and was about as often too wide as too narrow.", "r²SCAN+U can choose the wrong magnetic order, or give one to a crystal that really has none."], "caution": "Some of these results are doubtful; see the notes after them.", "values": {"formation_energy_eV_per_atom": -1.823, "energy_above_hull_meV_per_atom": 92, "band_gap_eV": 0.34, "gap_is_direct": false, "least_direct_gap_eV": 0.82, "density_g_per_cm3": 4.43, "volume_Å3_per_atom": 11.65, "magnetic_order": "ferrimagnetic", "kind_of_order_is_decided_in_this_method": true, "net_moment_μB_per_formula_unit": 10.0, "dimensions_of_bonding": 3, "is_polar": false, "nearest_neighbours_Å": {"Mn–O": 1.91, "Fe–O": 2.0}, "neighbours": {"Mn1": "6 O (4 at 1.97 and 2 at 2.25 Å) [MnO₆ octahedron, uneven bonds, angles 80 to 100°]", "Mn2": "6 O (2 at 2.12 and 4 at 2.25 Å) [MnO₆ octahedron, angles 77 to 103°]", "Mn3": "6 O (4 at 1.91 and 2 at 1.92 Å) [MnO₆ octahedron, angles 82 to 98°]", "Fe": "6 O (4 at 2.00 and 2 at 2.05 Å) [FeO₆ octahedron, angles 79 to 101°]", "O1": "4 Mn (2 at 1.91, 1 at 2.12 and 1 at 2.25 Å)", "O2": "2 Mn at 1.91 Å and 1 Fe at 2.05 Å", "O3": "3 Mn (1 at 1.92, 1 at 1.97 and 1 at 2.25 Å) and 1 Fe at 2.00 Å"}, "shortest_distances_of_other_pairs_Å": {"Mn–Mn": 2.87, "Mn–Fe": 2.87}, "lowest_mixture_of_other_formulas": [{"formula": "Mn5O8", "space_group": "C2/m", "share_of_atoms": 0.75, "formation_energy_eV_per_atom": -1.976, "structure_is_from": "the Materials Project"}, {"formula": "Fe2O3", "space_group": "R-3c", "share_of_atoms": 0.192, "formation_energy_eV_per_atom": -1.703, "structure_is_from": "the Materials Project"}, {"formula": "MnO2", "space_group": "P4_2/mnm", "share_of_atoms": 0.058, "formation_energy_eV_per_atom": -1.836, "structure_is_from": "the Materials Project"}], "energy_above_that_mixture_meV_per_atom": 92}, "structure": {"cell": {"a": 10.406, "b": 5.741, "c": 6.092, "beta": 123.7}, "sites": [["Mn", "2a", 0, 0, 0], ["Mn", "2d", 0, 0.5, 0.5], ["Mn", "4e", 0.25, 0.25, 0], ["Fe", "2b", 0, 0.5, 0], ["O", "4i", 0.2588, 0, 0.2154], ["O", "4i", 0.2644, 0, 0.809], ["O", "8j", 0.0288, 0.2463, 0.8051]], "relaxed_in": "r²SCAN+U (U = 1.7 eV on Mn and 2.5 eV on Fe)", "before_relaxation": {"source": "a calculated one from the Materials Project", "space_group": "C2/m", "cell": {"a": 10.346, "b": 5.823, "c": 6.097, "beta": 122.9}, "sites": [["Mn", "2a", 0, 0, 0], ["Mn", "2d", 0, 0.5, 0.5], ["Mn", "4e", 0.25, 0.25, 0], ["Fe", "2b", 0, 0.5, 0], ["O", "4i", 0.2542, 0, 0.2154], ["O", "4i", 0.2724, 0, 0.8101], ["O", "8j", 0.0259, 0.2537, 0.8028]]}}, "notes_on_the_results": {"notes": ["Through their 6 O, Mn1 and Mn2 each share edges with 4 Mn and 2 Fe, and corners with 6 Mn (Mn–O–Mn 165 to 166°). Through its 6 O, Mn3 shares edges with 6 Mn and 2 Fe. Through its 6 O, Fe shares edges with 8 Mn.", "Occupations of the d shells' natural orbitals, out of 1 for each spin, with U = 2.5 eV on Fe and 1.7 eV on Mn: Mn1, majority 0.99 × 3, 0.98, 0.57 and minority 0.20, 0.13, 0.08, 0.05 × 2; Mn2, majority 1.00 × 2, 0.99, 0.97, 0.95 and minority 0.10, 0.08, 0.03, 0.02 × 2; Mn3, majority 0.99 × 3, 0.53, 0.49 and minority 0.33, 0.31, 0.14, 0.11, 0.10; Fe, majority 1.00 × 3, 0.99 × 2 and minority 0.29, 0.28, 0.11, 0.08, 0.07.", "The electrons with a U may settle in several states, and this is the lowest that a search found in this cell.", "The band gap is indirect, from Γ to a point near k = (0.19, 0.51, 0.02). Both edges of the gap belong to the majority spin. The least direct gap within one spin lies at a point near k = (0, 0.45, 0). Here k is in the reciprocal axes of the conventional cell."]}, "run_times": {"relaxation_and_ground_state": ["The learned potential PET-OMat, first guess at the structure, which DFT may not use (13 atoms): 10 s on 4 vCPUs (AMD EPYC).", "r²SCAN+U single point, 26 runs (13 atoms, spin-polarised): from 8 s (36 k-points, light settings) to 29 s (4×4×4 k-mesh) on 4 vCPUs (AMD EPYC), summing to 7.7 min.", "r²SCAN+U single point, 30 runs (spin-polarised): from 8 s (13 atoms, 5×5×5 k-mesh, light settings) to 20 s (26 atoms, 64 k-points, light settings) on 16 vCPUs (AMD EPYC), summing to 6.4 min.", "r²SCAN+U search for the lowest filling of the orbitals, 3 runs (13 atoms, 16 k-points, spin-polarised, light settings): 11 to 84 s each on 4 vCPUs (AMD EPYC), summing to 2.0 min.", "r²SCAN+U relaxation, 4 runs (13 atoms, spin-polarised): from 20 s (5×5×5 k-mesh, 8 steps) to 28 s (288 k-points, 7 steps) on 16 vCPUs (AMD EPYC), summing to 95 s.", "r²SCAN+U single point with band energies, 3 runs (13 atoms, 288 k-points, spin-polarised): from 11 s (bands at 36 k-points) to 27 s (bands at 243 k-points) on 16 vCPUs (AMD EPYC), summing to 50 s.", "Together these used 3.0 vCPU-hours."]}}